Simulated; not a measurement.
{"formula": "Sr2SnSe3", "space_group": "C2/c", "property": "effective masses", "method": {"name": "r²SCAN+rVV10 without spin–orbit coupling or phonons, as the bare bands' conductivity masses, averaged over each edge's carriers at 300 K", "program": "The DFT code and BoltzTraP2 26.3.1", "known_error": "In our tests against HSE06 with spin–orbit coupling, r²SCAN's mean masses were 8% off for the electrons of 12 semiconductors and 13% off for the holes of nine, which were mostly too light."}, "notes": ["A carrier's mass is the harmonic mean over directions.", "The distance to the next band is the least at one k-point, among the states within 0.1 eV of the edge.", "Spin–orbit coupling on its heavy atoms can change the masses markedly.", "Coordinates of k are in the reciprocal axes of the conventional cell.", "The remaining notes are on the crystal's structure and ground state.", "The gap in r²SCAN+rVV10 is typically 20 to 30% too narrow, by our tests."], "structure": {"cell": {"a": 13.845, "b": 6.197, "c": 8.737, "beta": 108.4}, "sites": [["Sr", "8f", 0.1663, 0.0006, 0.0831], ["Sn", "4e", 0, 0.4882, 0.25], ["Se", "4e", 0, 0.0375, 0.25], ["Se", "8f", 0.1646, 0.4996, 0.5824]], "relaxed_in": "r²SCAN+rVV10", "starting_structure": "a calculated one from the Alexandria database"}, "values": {"electron_mass_mₑ": 0.24, "electron_masses_by_direction_mₑ": {"along b": 0.087, "along c": 1.7, "normal to the bc plane": 4.7}, "electron_density_of_states_mass_mₑ": 1.1, "effective_density_of_conduction_states_at_300_K_per_cm3": 2.9e+19, "conduction_bottom_at": "zone-boundary point k = (0.5, 0.5, 0)", "distance_to_the_next_conduction_band_eV": 0.09, "hole_mass_mₑ": 0.55, "hole_masses_by_direction_mₑ": {"along b": 0.2, "at 3° from a": 4.2, "at 3° from the normal to the ab plane": 11}, "hole_density_of_states_mass_mₑ": 3.5, "effective_density_of_valence_states_at_300_K_per_cm3": 1.7e+20, "valence_top_at": "zone-boundary point k = (0.5, 0.5, −0.5)", "distance_to_the_next_valence_band_eV": 0.0}, "ground_state": {"method": "r²SCAN+rVV10", "program": "dft", "energy_above_hull_meV_per_atom": 34, "magnetic_order": "none"}, "notes_on_the_results": {"notes": ["The valence band comes within 0.02 eV of its top at the zone-boundary point k = (0.5, 0.5, 0) too."]}, "run_times": {"this_property": ["r²SCAN+rVV10 single point with band energies, 6 runs (12 atoms, 30 k-points): from 11 s (bands at 53 k-points) to 29 s (bands at 264 k-points) on 16 vCPUs (AMD EPYC), summing to 2.0 min.", "r²SCAN+rVV10 single point with band energies (12 atoms, 30 k-points, bands at 1 k-point): 11 s on 4 vCPUs (AMD EPYC).", "BoltzTraP2, band interpolation and Boltzmann transport (12 atoms, 5 bands, 674 irreducible k-points): 31 s on 4 vCPUs (AMD EPYC).", "Together these used 34 vCPU-minutes."]}}